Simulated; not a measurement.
{"formula": "AlNbO4", "space_group": "C2/m", "property": "surface energy and band edges", "of": {"face": "(1 0 0)", "termination": "O, with Nb at 1.87 Å beneath it as cut"}, "method": {"name": "r²SCAN on a slab, with HSE06 for the band edges that are marked so", "program": "dft", "known_error": "In our tests on ten faces, ionisation energies were on average 0.4 eV off in HSE06 and 0.8 in r²SCAN, and up to 1.1 and 1.7 too low (MgO), and seven faces' affinities 0.3 and 0.4 eV off on average, and up to 0.9 and 1.2; the surface energy is untested."}, "notes": ["The band edges are the crystal's own, and leave out the face's states in the gap.", "The cut isn't flat, but goes round some atoms.", "The cut breaks 8.2 Al–O (1.85 Å) and 8.2 Nb–O (2.32 Å) bonds per nm², for the two new faces together.", "The slab is bare and stoichiometric. A learned potential (PET-OMat) chose its cut and starting positions, from which r²SCAN relaxed it, with its middle held. A reconstruction may have been missed.", "The remaining notes are on the crystal's structure and ground state.", "In a wide-gap oxide of Ti, V, Nb, Ta, Mo or W, the gap in r²SCAN is typically 0 to 15% below the measured edge of absorption, by our tests."], "caution": "Some of these results are doubtful; see the notes after them.", "values": {"surface_energy_J_per_m2": 1.28, "ionisation_energy_eV": 10.41, "electron_affinity_eV": 6.37, "ionisation_energy_hse06_eV": 11.25, "electron_affinity_hse06_eV": 6.14, "gap_at_face_eV": 3.27, "filled_surface_states_above_valence_top_eV": 0.78, "tensile_surface_stress_averaged_over_directions_N_per_m": -0.1, "outer_atoms_move_out_from_slab_middle_A": {"O": -0.18}}, "structure": {"cell": {"a": 12.135, "b": 3.766, "c": 6.482, "beta": 107.76}, "sites": [["Al", "4i", 0.2021, 0, 0.3235], ["Nb", "4i", 0.1047, 0, 0.7369], ["O", "4i", 0.0572, 0, 0.3624], ["O", "4i", 0.1409, 0, 0.0265], ["O", "4i", 0.2631, 0, 0.6417], ["O", "4i", 0.3576, 0, 0.2965]], "relaxed_in": "r²SCAN", "starting_structure": "a calculated one from the Materials Project", "slab": {"atoms": 36, "thickness_A": 17.3, "surface_cell": {"a": 3.77, "b": 6.48, "gamma": 90.0}}}, "ground_state": {"method": "r²SCAN", "program": "dft", "energy_above_hull_meV_per_atom": 0, "magnetic_order": "none"}, "notes_on_the_results": {"notes": ["The surface stress isn't converged with thickness: a thinner slab gives 0.2 N/m."]}, "run_times": {"this_property": ["The learned potential PET-OMat, first guess at the structure, which DFT may not use (12 atoms): 8 s on 4 vCPUs (Intel Xeon).", "The learned potential PET-OMat, screening and relaxations of candidate slabs, 3 runs (at most 128 atoms): from 43 s (1 face) to 4.2 min (15 faces) on 16 vCPUs, summing to 6.2 min.", "r²SCAN relaxation in a fixed cell, 6 runs (cell with vacuum): from 15 s (24 atoms, 15 k-points, 4 steps) to 7.0 min (108 atoms, 6 k-points, 7 steps) on 16 vCPUs, summing to 10 min.", "r²SCAN single point, 7 runs: from 12 s (24 atoms, 8 k-points, cell with vacuum) to 68 s (24 atoms, 36 k-points, cell with vacuum) on 4 vCPUs, summing to 3.3 min.", "r²SCAN single point, 5 runs (cell with vacuum): from 12 s (36 atoms, 36 k-points) to 2.9 min (108 atoms, 8 k-points) on 16 vCPUs, summing to 4.0 min.", "r²SCAN single point with band energies, 3 runs (cell with vacuum): from 17 s (36 atoms, 36 k-points, bands at 32 k-points) to 2.8 min (108 atoms, 8 k-points, bands at 17 k-points) on 16 vCPUs (AMD EPYC), summing to 3.4 min.", "r²SCAN single point with band energies, 2 runs (12 atoms, bands at 1 k-point): 7 s (36 k-points) and 24 s (72 k-points) on 4 vCPUs (Intel Xeon).", "HSE06 single point with band energies (12 atoms, 36 k-points, bands at 5 k-points): 17 s on 16 vCPUs (AMD EPYC).", "HSE06 single point, 3 runs (cell with vacuum): from 55 s (24 atoms, 8 k-points) to 16 min (72 atoms, 4 k-points) on 16 vCPUs, summing to 18 min.", "Together these used 12 vCPU-hours.", "These runs were for 3 cuts of its faces together."]}}